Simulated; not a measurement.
{"formula": "Rb2TcOCl5", "space_group": "I4mm", "property": "electric field gradients and quadrupole couplings", "method": {"name": "r²SCAN+rVV10", "program": "dft", "known_error": "In our tests on 74 crystals, 83 quadrupole couplings of various elements lay typically 10% from the measured ones, and within 25% four times in five, though small ones can be far off."}, "notes": ["The gradients are for atoms at rest. Vzz is the tensor's principal value of largest size. A coupling is the size of eQVzz/h, for the isotope's tabulated quadrupole moment Q (Stone, IAEA, INDC(NDS)-0833, 2021). A site's number counts its element's sites in the structure's order."], "caution": "The crystal's structure or ground state is in some doubt; see the notes after the results.", "values": {"sites": {"Rb": {"Vzz_1e21_V_per_m2": 2.66, "asymmetry": 0.11, "isotope": "87Rb", "quadrupole_coupling_size_MHz": 8.57, "highest_NQR_line_MHz": 4.29}, "Tc": {"Vzz_1e21_V_per_m2": 17.5, "asymmetry": 0.0, "isotope": "99Tc", "quadrupole_coupling_size_MHz": 54.6, "highest_NQR_line_MHz": 9.1}, "O": {"Vzz_1e21_V_per_m2": -6.41, "asymmetry": 0.0, "isotope": "17O", "quadrupole_coupling_size_MHz": 3.97, "highest_NQR_line_MHz": 1.19}, "Cl1": {"Vzz_1e21_V_per_m2": 6.62, "asymmetry": 0.0, "Vzz_axis": "along c (towards a neighbouring Tc)", "isotope": "35Cl", "quadrupole_coupling_size_MHz": 13.1, "highest_NQR_line_MHz": 6.54}, "Cl2": {"Vzz_1e21_V_per_m2": 16.5, "asymmetry": 0.26, "Vzz_axis": "at right angles to c (towards a neighbouring Tc)", "isotope": "35Cl", "quadrupole_coupling_size_MHz": 32.6, "highest_NQR_line_MHz": 16.5}}}, "structure": {"cell": {"a": 7.101, "c": 9.173}, "sites": [["Rb", "4b", 0, 0.5, 0], ["Tc", "2a", 0, 0, 0.227], ["O", "2a", 0, 0, 0.047], ["Cl", "2a", 0, 0, 0.4948], ["Cl", "8c", 0.237, 0.237, 0.2504]], "relaxed_in": "r²SCAN+rVV10", "starting_structure": "a calculated one from the Alexandria database"}, "ground_state": {"method": "r²SCAN+rVV10", "program": "dft", "energy_above_hull_meV_per_atom": 72, "magnetic_order": "none"}, "notes_on_the_results": {"notes": ["By Löwdin's projections, Cl1's p orbital along the axis of Vzz holds 1.77 electrons, and the two across it 1.89 each on average; Cl2's p orbital along the axis of Vzz holds 1.64 electrons, and the two across it 1.94 each on average. These counts move charge from anions to cations, so they compare only between sites with like neighbours, and to about 0.03 electron. In our tests such counts followed large changes of a gradient, but not always those of about 10%.", "The remaining notes are on the crystal's structure and ground state.", "At its size, the gap in r²SCAN+rVV10 is typically 20 to 40% too narrow, by our tests, and can be under half the real one."]}, "run_times": {"this_property": ["r²SCAN+rVV10 single point with electric field gradients (9 atoms, 192 k-points): 48 s on 4 vCPUs (Intel Xeon).", "r²SCAN+rVV10 single point (9 atoms, 192 k-points): 41 s on 4 vCPUs (Intel Xeon).", "Together these used 5.9 vCPU-minutes."]}}